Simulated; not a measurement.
{"formula": "Ba2FeO4", "space_group": "P2_1/c", "property": "surface energy and band edges", "of": {"face": "(0 1 0)", "termination": "BaO, with BaO at 1.26 Å beneath it as cut"}, "method": {"name": "r²SCAN+U (U = 2.5 eV on Fe) on a slab, with HSE06 for the band edges that are marked so", "program": "dft", "known_error": "Magnets with a gap are untested, and on ten faces of other crystals ionisation energies were on average 0.8 eV too low in r²SCAN and 0.4 eV off in HSE06, and up to 1.7 and 1.1 too low. No slab in those tests had a U."}, "notes": ["The slab was started in the crystal's magnetic order, and no other was tried at the face.", "The band edges are the crystal's own, and leave out the face's states in the gap.", "The moments are sizes, for each element's outermost atoms, however deep those lie. Each is within a sphere whose radius is about 0.4 of its atom's shortest bond, so a change in that bond at the face changes the value by that alone.", "The cut isn't flat, but goes round some atoms.", "In the slab's middle, the orbitals that have a U started from the crystal's own filling. Near its faces they went on from a thinner slab's, which had started from that too. The free atoms were slightly shaken. The outer ions' other fillings weren't searched, and one may lie lower.", "The slab is bare and stoichiometric. A learned potential (PET-OMat) chose its cut and starting positions, from which r²SCAN+U relaxed it, with its middle held. A reconstruction may have been missed.", "The remaining notes are on the crystal's structure and ground state.", "A real form can lie above another if it is made at high pressure or temperature. DFT can also misrank two forms, as r²SCAN puts rutile above anatase, and hcp Co above bcc.", "In our tests on oxides, the gap in r²SCAN with a U missed measured ones by 0.5 eV on average, and was about as often too wide as too narrow.", "r²SCAN+U can choose the wrong magnetic order, or give one to a crystal that really has none."], "caution": "Some of these results are doubtful; see the notes after them.", "values": {"surface_energy_J_per_m2": 0.7, "ionisation_energy_eV": 3.83, "electron_affinity_eV": 2.61, "ionisation_energy_hse06_eV": 4.57, "electron_affinity_hse06_eV": 2.09, "gap_at_face_eV": 1.0, "filled_surface_states_above_valence_top_eV": 0.23, "tensile_surface_stress_averaged_over_directions_N_per_m": 0.1, "outer_atoms_move_out_from_slab_middle_A": {"O": -0.17, "Ba": -0.21}, "moment_within_spheres_of_topmost_atoms_μB": {"Fe": 3.01}, "their_moment_within_spheres_in_the_crystal_μB": {"Fe": 3.01}}, "structure": {"cell": {"a": 6.136, "b": 7.672, "c": 11.484, "beta": 118.31}, "sites": [["Ba", "4e", 0.0251, 0.0065, 0.3032], ["Ba", "4e", 0.3213, 0.6536, 0.5782], ["Fe", "4e", 0.3414, 0.2218, 0.5836], ["O", "4e", 0.1294, 0.1871, 0.1324], ["O", "4e", 0.2429, 0.1639, 0.929], ["O", "4e", 0.3114, 0.5056, 0.1016], ["O", "4e", 0.3326, 0.7433, 0.3387]], "relaxed_in": "r²SCAN+U (U = 2.5 eV on Fe)", "starting_structure": "a measured one from the Crystallography Open Database", "slab": {"atoms": 168, "thickness_A": 23.0, "surface_cell": {"a": 11.48, "b": 12.2, "gamma": 62.3}}}, "ground_state": {"method": "r²SCAN+U", "program": "dft", "energy_above_hull_meV_per_atom": 34, "magnetic_order": "antiferromagnetic"}, "notes_on_the_results": {"notes": ["In HSE06 the crystal and the slab may have their open shells in different states, so its band edges are less sure.", "The cut breaks 22.6 Ba–O (2.63 to 3.05 Å) bonds per nm², besides 3.2 Ba–O (3.57 Å) contacts, for the two new faces together.", "The remaining notes are on the crystal's structure and ground state.", "The crystal lies 34 meV per atom above another structure of this formula, one from our own calculations in space group Cmce."]}, "run_times": {"this_property": ["The learned potential PET-OMat, first guess at the structure, which DFT may not use (56 atoms): 21 s on 4 vCPUs (AMD EPYC).", "The learned potential PET-OMat, screening and relaxations of candidate slabs, 6 runs: from 9 s (at most 96 atoms) to 25 min (at most 200 atoms, 13 faces) on 16 vCPUs (AMD EPYC), summing to 37 min.", "r²SCAN+U relaxation in a fixed cell, 11 runs (spin-polarised): from 2.2 min (56 atoms, 16 k-points, 5 steps) to 23 min (168 atoms, 6 k-points, cell with vacuum, 8 steps) on 16 vCPUs (AMD EPYC), summing to 95 min.", "r²SCAN+U single point, 14 runs (spin-polarised): from 43 s (56 atoms, 16 k-points) to 19 min (168 atoms, 9 k-points, cell with vacuum) on 16 vCPUs (AMD EPYC), summing to 68 min.", "r²SCAN+U single point with band energies, 4 runs (spin-polarised): from 28 s (56 atoms, 9 k-points, bands at 1 k-point) to 32 min (168 atoms, 6 k-points, bands at 17 k-points, cell with vacuum) on 16 vCPUs (AMD EPYC), summing to 87 min.", "HSE06 single point with band energies (56 atoms, 9 k-points, bands at 1 k-point, spin-polarised): 90 s on 32 vCPUs (AMD EPYC).", "HSE06 single point, 3 runs (112 atoms, spin-polarised, cell with vacuum): from 78 min (2 k-points) to 11 h (4 k-points) on 32 vCPUs, summing to 22 h.", "Together these used 777 vCPU-hours.", "These runs were for 3 cuts of its faces together."]}}